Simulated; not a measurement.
{"formula": "Al2W3O12", "space_group": "Pbcn", "property": "elastic stiffness", "method": {"name": "r²SCAN, from the stresses under strains of about 1% with the atoms relaxed, at 0 K", "program": "dft", "known_error": "In our tests of r²SCAN on semiconductors and insulators without moments, the bulk modulus was typically 6% from the measured one (167 crystals), and the shear modulus 4%, mostly too high (57)."}, "notes": ["The constants are the independent ones, in Voigt's notation, with x along a and y in the plane of a and b.", "The first three moduli are a polycrystal's, as Hill's means of Reuss's and Voigt's bounds, and they give the sound speeds and the Debye temperature. The hydrostatic bulk modulus is a single crystal's, in the limit of zero pressure. The minimum conductivity is Cahill's estimate of what vibrations alone would carry in the same solid fully disordered, at high temperature, and isn't the crystal's.", "An elastically stable crystal can still have unstable vibrations.", "The values leave out spin–orbit coupling.", "The remaining notes are on the crystal's structure and ground state.", "In a wide-gap oxide of Ti, V, Nb, Ta, Mo or W, the gap in r²SCAN is typically 0 to 15% below the measured edge of absorption, by our tests."], "structure": {"cell": {"a": 12.607, "b": 9.075, "c": 9.158}, "sites": [["Al", "8d", 0.1195, 0.2502, 0.0346], ["W", "4c", 0, 0.5239, 0.25], ["W", "8d", 0.1448, 0.1029, 0.3805], ["O", "8d", 0.0208, 0.1815, 0.4263], ["O", "8d", 0.0642, 0.3652, 0.8818], ["O", "8d", 0.0961, 0.4099, 0.1651], ["O", "8d", 0.1394, 0.0902, 0.9076], ["O", "8d", 0.1703, 0.1369, 0.193], ["O", "8d", 0.2444, 0.1818, 0.4922]], "relaxed_in": "r²SCAN", "starting_structure": "a calculated one from the Materials Project"}, "values": {"bulk_modulus_GPa": 55.2, "shear_modulus_GPa": 42.5, "young_modulus_GPa": 101, "poisson_ratio": 0.19, "elastically_stable": true, "elastic_constants_GPa": {"C11": 87.5, "C12": 16.4, "C13": 11.8, "C22": 145, "C23": 49.0, "C33": 135, "C44": 52.6, "C55": 35.6, "C66": 33.0}, "density_g_per_cm3": 5.06, "hydrostatic_bulk_modulus_GPa": 52.3, "bulk_modulus_bounds_GPa": [52.3, 58.0], "shear_modulus_bounds_GPa": [41.3, 43.6], "universal_anisotropy_index": 0.38, "bulk_over_shear_modulus": 1.3, "young_moduli_along_x_y_z_GPa": [85.3, 125, 118], "linear_compressibilities_along_x_y_z_per_TPa": [9.99, 4.08, 5.04], "longitudinal_sound_speed_km_per_s": 4.7, "transverse_sound_speed_km_per_s": 2.9, "mean_sound_speed_km_per_s": 3.2, "debye_temperature_K": 383, "minimum_lattice_thermal_conductivity_W_per_m_K": 0.94}, "measured": ["Measured: density 5080 kg/m³, or 5.08 g/cm³.", "Measured: density 5080 kg/m³."], "ground_state": {"method": "r²SCAN", "program": "dft", "energy_above_hull_meV_per_atom": 12, "magnetic_order": "none"}, "notes_on_the_results": {"notes": ["The remaining notes are on the crystal's structure and ground state.", "The crystal's relaxation began in space group P2_1/c with 68 atoms in the primitive cell, and ended within 0.03 Å of the higher symmetry of space group Pbcn."]}, "run_times": {"this_property": ["r²SCAN relaxation in a fixed cell for the elastic constants, 9 runs (68 atoms, 24 k-points): from 24 s (1 step) to 91 s (7 steps) on 16 vCPUs (AMD EPYC), summing to 9.7 min."]}}